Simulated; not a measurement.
{"material": "amorphous SiO₂/largely crystalline HfO₂ with an oxide layer of 75% Al and 25% Ba", "family": "dipole layers between amorphous silica and largely crystalline hafnia", "design": {"dopant": "Ba", "codopant": "Al", "share": 75}, "added_cations_1e14_per_cm2": {"Al": 5.44, "Ba": 1.81}, "method": "Learned potentials made this structure. NEP89 quenched the two films, and PET-MAD relaxed them, and then, with every mass set to 25 u, melted the middle of the stack at 5000 K, held it at 3200 K for 4.5 ps, cooled it to 1400 K in 9 ps and then to 100 K, and relaxed it. r²SCAN at 500 eV (PAW, Γ point, dipole correction) then relaxed it for up to 12 steps, towards 0.12 eV/Å. Atoms tagged 0 stayed where the potentials put them, and those tagged 2 moved as one body. The undoped stacks' and crystalline oxides' values were calculated beforehand in the DFT code, with the same PAW files. A threshold shift is the vacuum step of a blank, which is the same stack with a layer of HfO₂, less this stack's.", "check_against_measurements": "This method missed its check: for six elements, differences between mean shifts were 0.32 V off, where 0.25 was allowed and predicting no change gives 0.44. That supports a large change's direction, and not its size. The other quantities are unchecked. Measured with Al alone, in other stacks: +40 mV for each 10¹⁴/cm² (Suarez-Segovia et al., IEEE Electron Device Letters), and +0.12 V for 0.56 nm of its oxide (Zheng et al., IEEE Transactions on Electron Devices, 2022). No measured shift was compared for Ba.", "limits": "There is no silicon channel, gate metal or fixed charge, and the layer was put at the interface by hand. The potentials have no explicit long-range electrostatics. PET-MAD's energies favour large dipoles more than r²SCAN's do, so it probably exaggerates differences between layers. The slab's free faces can set its gap. The melt's height is fixed by an assumed volume for each oxide, which the added thickness mostly repeats.", "note": "This is one small glass. Its step scatters from glass to glass by 0.6 to 1.2 V, depending on the layer, so only the mean of many is a prediction. A state's shares are as the DFT code divides it among the atoms, and another division would give other shares.", "zero_of_the_shifts": "The blank only adds HfO₂ to HfO₂, which should shift nothing, yet its vacuum step lies 0.26 ± 0.05 V from that of the stack with no layer, for an unknown cause. So the zero of these shifts is unsure by about that much, and those from the blank were mostly more negative than the measured ones.", "threshold_shift_of_all_cells_V": {"mean": -0.43, "standard_error": 0.08, "cells": 127, "mean_from_the_stack_with_no_layer": -0.165}, "r2SCAN": {"vacuum_step_hafnia_less_silica_eV": 2.019, "slab_gap_eV": 2.147, "highest_filled_state_shares": {"Si": 0.0, "O": 0.95, "Hf": 0.05, "Ba": 0.0, "Al": 0.0}, "lowest_empty_state_shares": {"Si": 0.31, "O": 0.69, "Hf": 0.0, "Ba": 0.0, "Al": 0.0}, "threshold_shift_V": -2.87, "largest_force_left_eV_per_angstrom": 0.114, "dopants": {"Al": {"effective_coordination_number": 3.77, "oxygen_bond_angstrom": 1.76, "share_of_its_oxygens_on_Si": 0.47, "share_of_its_oxygens_on_Hf": 0.35}, "Ba": {"effective_coordination_number": 6.8, "oxygen_bond_angstrom": 2.826, "share_of_its_oxygens_on_Si": 0.62, "share_of_its_oxygens_on_Hf": 0.54}}, "Si_O_Si_bridges": 41, "oxygens_on_one_Si": 13, "O_O_bonds": 0}, "structure_from_the_learned_potentials": {"cell_angstrom": [10.5, 10.5, 29.0], "elements": "Si O Si O O O O O O Si O O O O Si Si O Si O Si O O O O Si O Si Si O O Si O O Si Si Si O O O Si O Si O O O Si Si Si Si O O O O O O O O O O O Si Si O O Si O O Si O O O O O O O Hf Hf O O Hf O O O Hf O O Hf O Hf O O Hf O Hf O O Hf Hf O O Hf O O Hf O O O O Hf Hf Hf O O O O O Hf O Hf O O O O O O O O Hf Hf O O O Hf Hf Hf O O O O O O Hf Hf O O Ba O O O Al Al O O O Al O O O Al Al O Al Ba", "tags": "0001010000110101000111100111100111110110010100100001100100011101111000111121211111212121212121111122121121212222111221222221121112212212122212221111111111111111111", "positions_angstrom": [[9.522, 5.212, 6.532], [1.116, 10.161, 7.742], [8.882, 2.516, 6.525], [5.237, 5.67, 13.575], [2.77, 6.05, 5.699], [8.189, 0.769, 11.002], [8.828, 3.955, 5.748], [6.67, 3.954, 9.098], [2.35, 8.626, 5.817], [1.227, 9.735, 6.152], [7.748, 3.753, 15.729], [9.493, 5.78, 12.41], [7.623, 1.512, 6.258], [4.226, 8.467, 10.01], [9.323, 7.994, 6.471], [3.395, 4.45, 9.267], [2.025, 3.406, 5.437], [4.542, 7.228, 8.982], [2.175, 1.933, 7.487], [2.876, 9.281, 10.3], [4.985, 8.31, 13.826], [0.822, 1.814, 9.676], [2.55, 2.143, 11.639], [5.944, 7.46, 8.164], [6.15, 8.318, 6.784], [3.215, 6.991, 12.384], [9.612, 7.283, 12.995], [0.308, 8.774, 8.924], [2.85, 0.154, 9.438], [8.635, 5.38, 7.899], [1.447, 2.0, 6.03], [7.639, 8.773, 10.236], [6.024, 2.056, 11.071], [6.967, 8.507, 11.709], [9.358, 4.26, 11.878], [1.41, 2.896, 10.826], [1.71, 0.561, 5.309], [4.271, 3.137, 9.535], [5.884, 7.328, 11.63], [3.375, 7.465, 6.267], [9.518, 6.581, 5.689], [6.84, 0.976, 11.988], [7.717, 8.217, 6.364], [4.274, 5.778, 9.631], [3.365, 7.484, 7.893], [2.111, 4.739, 6.413], [3.582, 6.081, 16.469], [8.258, 4.146, 8.874], [6.875, 0.624, 7.424], [3.033, 4.495, 7.708], [9.944, 7.774, 7.977], [6.89, 1.4, 13.6], [8.378, 3.458, 12.836], [5.924, 9.937, 6.876], [8.842, 2.826, 8.123], [9.994, 9.794, 9.81], [4.935, 7.755, 5.812], [0.576, 4.932, 6.911], [10.242, 9.147, 5.783], [1.621, 8.35, 9.694], [8.399, 10.142, 9.851], [5.789, 2.655, 9.57], [5.98, 1.523, 8.416], [0.282, 3.472, 11.815], [4.783, 7.005, 12.849], [8.898, 4.352, 10.319], [8.179, 8.081, 12.72], [1.67, 0.915, 8.64], [10.326, 1.927, 6.153], [8.086, 10.448, 8.269], [2.035, 4.234, 10.104], [4.658, 4.925, 16.19], [2.573, 9.67, 11.868], [1.362, 6.58, 19.985], [1.39, 4.591, 23.686], [1.247, 0.148, 18.365], [8.395, 6.036, 22.156], [9.852, 4.649, 17.825], [8.055, 8.278, 18.915], [10.017, 7.292, 19.421], [0.32, 7.085, 17.455], [3.113, 1.105, 17.929], [6.638, 2.2, 21.68], [1.241, 4.814, 17.408], [1.383, 2.148, 23.623], [4.836, 6.147, 20.093], [3.138, 3.443, 23.262], [2.042, 3.747, 18.829], [6.64, 3.45, 23.267], [0.823, 3.007, 16.322], [4.893, 9.842, 23.683], [3.194, 2.38, 19.524], [10.136, 7.443, 21.665], [3.269, 7.36, 19.528], [6.564, 0.334, 18.045], [1.603, 1.101, 20.043], [8.531, 10.111, 18.278], [4.6, 10.144, 18.121], [6.643, 10.17, 21.869], [8.396, 9.848, 23.68], [6.61, 1.805, 19.577], [3.143, 4.914, 21.871], [10.396, 9.281, 19.028], [6.64, 6.885, 19.394], [10.139, 10.169, 21.859], [5.067, 3.123, 18.811], [3.138, 2.193, 21.675], [1.368, 1.224, 13.894], [4.893, 0.785, 22.16], [10.143, 8.697, 23.249], [1.39, 0.782, 22.148], [10.131, 2.197, 21.669], [8.459, 6.113, 20.058], [4.235, 7.517, 16.236], [8.222, 0.724, 20.036], [8.391, 2.155, 23.632], [4.893, 6.033, 22.159], [9.746, 7.274, 14.609], [3.144, 8.696, 23.253], [6.653, 7.448, 21.674], [3.146, 7.442, 21.67], [3.145, 10.166, 21.862], [4.887, 4.594, 23.691], [9.319, 1.788, 15.213], [5.148, 8.378, 18.926], [1.392, 7.4, 23.618], [4.817, 0.794, 19.972], [0.158, 8.43, 16.008], [9.259, 2.946, 17.062], [8.402, 7.404, 23.631], [6.642, 4.921, 21.877], [8.931, 9.184, 16.473], [8.39, 0.789, 22.154], [1.392, 6.028, 22.152], [6.053, 3.814, 17.13], [4.886, 2.151, 23.636], [9.884, 1.19, 17.925], [4.898, 7.401, 23.629], [8.392, 4.598, 23.687], [10.141, 4.915, 21.866], [3.001, 6.078, 17.988], [6.648, 8.698, 23.259], [10.138, 3.444, 23.258], [1.394, 9.842, 23.673], [2.241, 5.558, 15.689], [3.529, 3.834, 14.002], [0.395, 7.999, 12.369], [2.721, 9.129, 18.594], [2.184, 8.609, 14.585], [2.618, 0.839, 12.811], [3.889, 8.784, 15.104], [4.138, 1.019, 13.589], [6.282, 9.952, 12.058], [4.727, 10.127, 15.948], [8.057, 2.651, 14.333], [5.436, 2.395, 15.804], [0.946, 10.362, 16.294], [6.634, 5.745, 17.777], [5.269, 0.98, 14.864], [2.034, 8.175, 12.894], [7.605, 2.94, 18.265], [0.571, 1.411, 15.382], [6.993, 6.834, 15.417]]}, "structure_after_r2SCAN": {"cell_angstrom": [10.5, 10.5, 29.0], "elements": "Si O Si O O O O O O Si O O O O Si Si O Si O Si O O O O Si O Si Si O O Si O O Si Si Si O O O Si O Si O O O Si Si Si Si O O O O O O O O O O O Si Si O O Si O O Si O O O O O O O Hf Hf O O Hf O O O Hf O O Hf O Hf O O Hf O Hf O O Hf Hf O O Hf O O Hf O O O O Hf Hf Hf O O O O O Hf O Hf O O O O O O O O Hf Hf O O O Hf Hf Hf O O O O O O Hf Hf O O Ba O O O Al Al O O O Al O O O Al Al O Al Ba", "tags": "0001010000110101000111100111100111110110010100100001100100011101111000111121211111212121212121111122121121212222111221222221121112212212122212221111111111111111111", "positions_angstrom": [[9.522, 5.212, 6.532], [1.116, 10.161, 7.742], [8.882, 2.516, 6.525], [5.164, 5.42, 13.219], [2.77, 6.05, 5.699], [8.18, 0.7, 10.98], [8.828, 3.955, 5.748], [6.67, 3.954, 9.098], [2.35, 8.626, 5.817], [1.227, 9.735, 6.152], [7.78, 3.537, 15.648], [9.431, 5.652, 12.343], [7.623, 1.512, 6.258], [4.264, 8.518, 9.942], [9.323, 7.994, 6.471], [3.39, 4.438, 9.273], [2.025, 3.406, 5.437], [4.542, 7.228, 8.982], [2.175, 1.933, 7.487], [2.884, 9.26, 10.244], [5.022, 8.056, 13.64], [0.803, 1.804, 9.652], [2.571, 2.043, 11.575], [5.944, 7.46, 8.164], [6.15, 8.318, 6.784], [3.215, 6.938, 12.084], [9.604, 7.163, 12.868], [0.314, 8.754, 8.932], [2.859, 0.143, 9.398], [8.635, 5.38, 7.899], [1.447, 2.0, 6.03], [7.715, 8.682, 10.153], [6.023, 1.984, 11.044], [6.971, 8.38, 11.593], [9.347, 4.127, 11.862], [1.425, 2.842, 10.828], [1.71, 0.561, 5.309], [4.282, 3.137, 9.529], [5.902, 7.198, 11.398], [3.375, 7.465, 6.267], [9.518, 6.581, 5.689], [6.808, 0.855, 11.94], [7.717, 8.217, 6.364], [4.256, 5.774, 9.605], [3.365, 7.484, 7.893], [2.111, 4.739, 6.413], [3.62, 5.818, 16.293], [8.258, 4.146, 8.874], [6.875, 0.624, 7.424], [3.033, 4.495, 7.708], [9.944, 7.774, 7.977], [6.904, 1.209, 13.544], [8.366, 3.284, 12.776], [5.924, 9.937, 6.876], [8.842, 2.826, 8.123], [10.027, 9.805, 9.791], [4.935, 7.755, 5.812], [0.576, 4.932, 6.911], [10.242, 9.147, 5.783], [1.649, 8.309, 9.629], [8.416, 10.094, 9.836], [5.796, 2.646, 9.578], [5.98, 1.523, 8.416], [0.294, 3.384, 11.82], [4.769, 6.817, 12.599], [8.937, 4.252, 10.293], [8.162, 7.949, 12.62], [1.67, 0.915, 8.64], [10.326, 1.927, 6.153], [8.086, 10.448, 8.269], [2.034, 4.191, 10.106], [4.764, 4.731, 15.974], [2.525, 9.591, 11.79], [1.362, 6.188, 19.762], [1.383, 4.188, 23.5], [1.261, -0.19, 18.205], [8.388, 5.633, 21.97], [9.909, 4.336, 17.83], [8.063, 7.941, 18.747], [10.008, 6.895, 19.246], [0.321, 6.714, 17.254], [3.113, 0.781, 17.751], [6.631, 1.798, 21.494], [1.279, 4.548, 17.31], [1.376, 1.745, 23.438], [4.831, 5.793, 19.906], [3.132, 3.041, 23.077], [2.101, 3.447, 18.69], [6.633, 3.048, 23.081], [0.843, 2.769, 16.218], [4.886, 9.439, 23.497], [3.197, 2.037, 19.365], [10.13, 7.04, 21.48], [3.28, 7.025, 19.374], [6.566, -0.003, 17.848], [1.594, 0.757, 19.862], [8.529, 9.773, 18.118], [4.59, 9.81, 17.966], [6.636, 9.767, 21.684], [8.389, 9.445, 23.495], [6.607, 1.447, 19.406], [3.136, 4.512, 21.685], [10.417, 8.894, 18.758], [6.638, 6.581, 19.275], [10.133, 9.767, 21.673], [5.069, 2.788, 18.66], [3.131, 1.79, 21.489], [1.433, 1.09, 13.825], [4.886, 0.382, 21.975], [10.136, 8.294, 23.063], [1.384, 0.379, 21.962], [10.125, 1.794, 21.483], [8.44, 5.753, 19.876], [4.238, 7.272, 16.059], [8.209, 0.35, 19.85], [8.384, 1.752, 23.446], [4.886, 5.63, 21.974], [9.82, 7.104, 14.45], [3.137, 8.293, 23.067], [6.646, 7.046, 21.488], [3.14, 7.039, 21.484], [3.138, 9.763, 21.676], [4.88, 4.191, 23.505], [9.346, 1.559, 15.092], [5.143, 8.053, 18.784], [1.386, 6.997, 23.433], [4.812, 0.424, 19.775], [0.155, 8.174, 15.925], [9.284, 2.681, 17.004], [8.396, 7.002, 23.445], [6.635, 4.518, 21.691], [8.892, 8.871, 16.288], [8.384, 0.386, 21.968], [1.385, 5.625, 21.966], [6.059, 3.556, 17.041], [4.879, 1.748, 23.451], [9.89, 0.878, 17.768], [4.891, 6.998, 23.443], [8.385, 4.196, 23.502], [10.135, 4.512, 21.681], [3.066, 5.77, 17.81], [6.641, 8.295, 23.073], [10.131, 3.042, 23.073], [1.387, 9.439, 23.488], [2.289, 5.269, 15.525], [3.578, 3.563, 13.955], [0.363, 7.863, 12.162], [2.725, 8.786, 18.398], [2.222, 8.377, 14.408], [2.651, 0.709, 12.731], [3.921, 8.528, 14.922], [4.215, 0.815, 13.412], [6.268, 9.822, 11.915], [4.742, 9.871, 15.754], [8.082, 2.444, 14.276], [5.416, 2.176, 15.67], [0.947, 10.096, 16.119], [6.646, 5.458, 17.631], [5.28, 0.756, 14.75], [2.003, 8.017, 12.728], [7.601, 2.629, 18.134], [0.589, 1.189, 15.299], [6.995, 6.539, 15.303]]}, "run_times": ["melt and quench of 2 cells with the learned potential PET-MAD, 64 runs (163 atoms): 2,420 to 5,878 s each on 4 vCPUs (AMD EPYC, Intel Xeon).", "r²SCAN relaxation, 127 runs (163 atoms): 106 to 1,000 s each on 16 vCPUs (AMD EPYC, Intel Xeon).", "HSE06 single point, 4 runs (163 atoms): 404 to 1,352 s each on 16 vCPUs (AMD EPYC, Intel Xeon)."]}